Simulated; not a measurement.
{"formula": "Li8IrO6", "space_group": "R-3", "property": "Mössbauer parameters", "of": {"nucleus": "193Ir"}, "method": {"name": "r²SCAN", "program": "dft", "known_error": "These runs use the DFT code's usual PAW data, as the ground state did."}, "notes": ["The hyperfine field rests on the calculated magnetic order, leaves out its orbital and dipolar parts, which can be as large, and isn't given as a value. It has hardly been tested at this nucleus, and may be several times off.", "Spin–orbit coupling is left out, which can move the gradients at and beside Ir. In our tests it moved some heavy elements' by next to nothing, and Bi's in Bi₂Se₃ by over half.", "The gradients are those of the magnetic state, whose order, uneven filling of the orbitals or slight distortion can give a site a gradient or an asymmetry that the structure's symmetry forbids.", "The gradient at Ir depends on how its open d shell is filled, which spin–orbit coupling, left out here, can change. In our tests on four salts of Fe with nearly degenerate d orbitals, the splittings were mostly 1.6 to 3 times too large.", "The remaining notes are on the crystal's structure and ground state.", "The magnetic orders were compared without spin–orbit coupling, which is strong on Ir, and can change which is lowest.", "r²SCAN can choose the wrong magnetic order, or give one to a crystal that really has none."], "caution": "The crystal's structure or ground state is in some doubt; see the notes after the results.", "structure": {"cell": {"a": 5.387, "c": 14.914}, "sites": [["Li", "6c", 0, 0, 0.3415], ["Li", "18f", 0.0159, 0.3676, 0.8827], ["Ir", "3a", 0, 0, 0], ["O", "18f", 0.0106, 0.3158, 0.0801]], "relaxed_in": "r²SCAN", "starting_structure": "a calculated one from the Materials Project"}, "values": {"sites": {"Ir": {"isomer_shift_mm_per_s": -1.11, "quadrupole_splitting_mm_per_s": 5.89, "Vzz_1e21_V_per_m2": 38.2, "asymmetry": 0.06, "Vzz_axis": "along c", "contact_hyperfine_field_T": null}}}, "ground_state": {"method": "r²SCAN", "program": "dft", "energy_above_hull_meV_per_atom": 13, "magnetic_order": "antiferromagnetic"}, "notes_on_the_results": {"notes": ["The parameters are for atoms at rest. Velocities are for the γ ray of 73 keV. The splitting has the sign of eQVzz, for the ground level's tabulated quadrupole moment Q of +751 mb (Stone, IAEA, INDC(NDS)-0833, 2021).", "At Ir the calculation gives a contact hyperfine field of size 33.1 T.", "By Löwdin's projections in the DFT code, Ir's d orbitals hold 7.10 electrons, and dxy + dx²−y² − (dxz + dyz)/2 − dz² is +0.50, with z along the axis of Vzz. These counts move charge from anions to cations, so they compare only between sites with like neighbours, and to about 0.03 electron. A positive imbalance makes Vzz more positive, but uneven p orbitals, which aren't counted, often outweigh it.", "The isomer shift is against Ir metal, from the density at the nucleus by a straight line that is fitted to the measured shifts of 7 sites. So few sites make the known error itself unsure, and five of them are complex ions, which we calculated in salts of our own choice.", "The remaining notes are on the crystal's structure and ground state.", "Without a U, the gap in r²SCAN of a compound with moments on an open d shell can be several times too narrow.", "We don't give the band gap with spin–orbit coupling, which is in doubt."]}, "run_times": {"this_property": ["r²SCAN single point with electric field gradients (30 atoms, 400 k-points, spin-polarised): 1.7 min on 16 vCPUs (Intel Xeon).", "r²SCAN single point (30 atoms, 400 k-points, spin-polarised): 1.8 min on 16 vCPUs (AMD EPYC).", "Together these used 56 vCPU-minutes."]}}